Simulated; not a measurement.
{"formula": "LiNpF6", "space_group": "Fm-3m", "property": "band gap", "method": {"name": "HSE06, without phonons or spin–orbit coupling", "program": "dft", "known_error": "We have no test on such magnets, and in our tests on four magnetic dioxides of actinides HSE06 missed the measured gap by 0.3 eV on average."}, "notes": ["Spin–orbit coupling, which is left out, splits a partly filled f shell, and may change this gap markedly.", "The remaining notes are on the crystal's structure and ground state.", "A partly filled 5f shell has several states in r²SCAN, and a calculation can end in one that is up to 0.1 eV per atom above the lowest, with another gap and another ranking of the magnetic orders.", "The ground state's moments on neptunium are the spins alone, without the orbital moments that spin–orbit coupling brings. The real moments on neptunium, and their order, may be quite different, or they may vanish.", "r²SCAN puts the filled 5f levels of neptunium too high and the empty ones too low, so the real gap may be much wider than r²SCAN's, as it was by 1.5 to 2 eV in our tests of three dioxides.", "r²SCAN can choose the wrong magnetic order, or give one to a crystal that really has none."], "caution": "Some of these results are doubtful; see the notes after them.", "values": {"band_gap_eV": 3.44, "gap_type": "direct", "valence_top_at": "L", "conduction_bottom_at": "L", "least_direct_gap_eV": 3.44, "band_gap_with_spin_orbit_eV": null}, "structure": {"cell": {"a": 8.164}, "sites": [["Li", "4a", 0, 0, 0], ["Np", "4b", 0.5, 0.5, 0.5], ["F", "24e", 0.2469, 0, 0]], "relaxed_in": "r²SCAN", "starting_structure": "a calculated one, made by putting other elements into a structure from the Materials Project or the Crystallography Open Database and relaxing it with the learned potential PET-OMat"}, "ground_state": {"method": "r²SCAN", "program": "dft", "energy_above_hull_meV_per_atom": 0, "band_gap_eV": 1.26, "band_gap_with_spin_orbit_eV": 1.09, "magnetic_order": "ferromagnetic", "kind_of_order_is_decided_in_this_method": false}, "notes_on_the_results": {"notes": ["Both edges belong to the majority spin.", "HSE06's state is the lower of two that were found with the d or f orbitals filled differently, by 110 meV per atom.", "HSE06 with spin–orbit coupling isn't set up here for magnets. The change that the coupling makes in r²SCAN would leave a gap of 3.27 eV, but what it does to this partly filled shell there needn't hold in HSE06.", "The remaining notes are on the crystal's structure and ground state.", "The magnetic order is undecided, since the lowest states are too close to rank with confidence.", "A distortion to a lower symmetry strains the crystal by up to 1.4% and shifts atoms by up to 0.02 Å, which is averaged out in the structure that is given."]}, "run_times": {"this_property": ["HSE06 single point, 2 runs (8 atoms, 4×4×4 k-mesh, spin-polarised): 44 s to 1.8 min each on 16 vCPUs (Intel Xeon).", "PBEsol+U single point, 2 runs (8 atoms, 16 k-points, spin-polarised): 3 to 5 s each on 4 vCPUs (Intel Xeon).", "PBEsol+U search for the lowest filling of the orbitals (8 atoms, 16 k-points, spin-polarised, light settings): 25 s on 4 vCPUs (Intel Xeon).", "Together these used 43 vCPU-minutes."]}}